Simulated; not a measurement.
{"series": "Atoms on a site of Sb, in monolayer antimonene", "what_changes": "what is put in", "about": "These values are gathered from the members' own records, and the series may have further members that aren't given here. A pair of members is compared in the methods that have both. The methods disagree on it if two put it in opposite orders, each by more than any stated margin, and it's otherwise too close to tell if one is within that margin. Signs are counted likewise. A percentage is null where the mean size is within the margin. Agreement between methods doesn't show that they're right.", "quantities": [{"quantity": "the neutral defect's formation energy, with every element from its own phase, in eV", "methods_and_checks": ["Plane-wave DFT, of single defects or pairs in free-standing monolayers, in cells of 72 to 252 sites at Γ, with no spin–orbit coupling. Each charge's lowest shape and spin was searched for, and charged cells are corrected to a lone defect. HSE06, r²SCAN+rVV10 and rev-vdW-DF2 are relaxed on their own lattices. The screened hybrid, whose exact exchange follows the sheet's screening, is a single point on HSE06's structure. X_Y is X on a site of Y, v a vacancy, ad an adatom and i an interstitial. The levels missed their lab check, by about 15% of the gap against 12 that were measured on substrates, and ordered those no better than chance. HSE06's type of doping was right in 24 of 26 cases. No formation energy was checked against a measurement."], "members": [{"member": "v_Sb", "note": "The defect overlaps its images, so this value depends on the cell's size. In r²SCAN+rVV10 it moves by +0.15 eV from Γ to the zone's boundary.", "HSE06": 1.76, "r²SCAN+rVV10": 1.59, "rev-vdW-DF2": 1.43}, {"member": "H_Sb", "note": "The defect overlaps its images, so this value depends on the cell's size. In r²SCAN+rVV10 it moves by +0.20 eV from Γ to the zone's boundary.", "HSE06": 1.5, "r²SCAN+rVV10": 1.36, "rev-vdW-DF2": 1.21}, {"member": "B_Sb", "HSE06": 2.15, "r²SCAN+rVV10": 2.04, "rev-vdW-DF2": 2.03}, {"member": "C_Sb", "HSE06": 3.66, "r²SCAN+rVV10": 3.42, "rev-vdW-DF2": 3.37}, {"member": "N_Sb", "HSE06": 2.22, "r²SCAN+rVV10": 1.83, "rev-vdW-DF2": 1.7}, {"member": "O_Sb", "note": "The defect overlaps its images, so this value depends on the cell's size. In r²SCAN+rVV10 it moves by +0.12 eV from Γ to the zone's boundary.", "HSE06": -0.27, "r²SCAN+rVV10": -0.63, "rev-vdW-DF2": -0.71}, {"member": "F_Sb", "note": "The defect overlaps its images, so this value depends on the cell's size. In r²SCAN+rVV10 it moves by +0.20 eV from Γ to the zone's boundary. At the charge 0 the same atoms were 0.1 eV lower as another defect, in HSE06, which isn't counted.", "HSE06": -1.49, "r²SCAN+rVV10": -1.81, "rev-vdW-DF2": -1.89}, {"member": "Si_Sb", "HSE06": 1.31, "r²SCAN+rVV10": 1.25, "rev-vdW-DF2": 1.23}, {"member": "P_Sb", "HSE06": 0.25, "r²SCAN+rVV10": 0.2, "rev-vdW-DF2": 0.17}, {"member": "S_Sb", "HSE06": 0.46, "r²SCAN+rVV10": 0.35, "rev-vdW-DF2": 0.33}, {"member": "Cl_Sb", "note": "The defect overlaps its images, so this value depends on the cell's size. In r²SCAN+rVV10 it moves by +0.12 eV from Γ to the zone's boundary. At the charge 0 the same atoms were 0.1 eV lower as another defect, in HSE06, which isn't counted.", "HSE06": 0.08, "r²SCAN+rVV10": -0.27, "rev-vdW-DF2": -0.37}, {"member": "Ge_Sb", "HSE06": 0.99, "r²SCAN+rVV10": 0.95, "rev-vdW-DF2": 0.87}, {"member": "As_Sb", "HSE06": -0.02, "r²SCAN+rVV10": -0.04, "rev-vdW-DF2": -0.03}, {"member": "Se_Sb", "HSE06": 0.38, "r²SCAN+rVV10": 0.33, "rev-vdW-DF2": 0.34}, {"member": "Br_Sb", "note": "The defect overlaps its images, so this value depends on the cell's size. In r²SCAN+rVV10 it moves by +0.12 eV from Γ to the zone's boundary.", "HSE06": 0.35, "r²SCAN+rVV10": 0.26, "rev-vdW-DF2": 0.15}, {"member": "Te_Sb", "HSE06": 0.59, "r²SCAN+rVV10": 0.59, "rev-vdW-DF2": 0.6}, {"member": "I_Sb", "note": "The defect overlaps its images, so this value depends on the cell's size. In r²SCAN+rVV10 it moves by +0.19 eV from Γ to the zone's boundary. The defect bends or strains the whole cell, so its energies depend on the cell's size, and a substrate would change them.", "HSE06": 0.73, "r²SCAN+rVV10": 0.67, "rev-vdW-DF2": 0.53}, {"member": "Au_Sb", "note": "The defect overlaps its images, so this value depends on the cell's size. In r²SCAN+rVV10 it moves by +0.22 eV from Γ to the zone's boundary. The defect bends or strains the whole cell, so its energies depend on the cell's size, and a substrate would change them.", "HSE06": 1.07, "r²SCAN+rVV10": 1.17, "rev-vdW-DF2": 0.9}, {"member": "Bi_Sb", "HSE06": 0.06, "r²SCAN+rVV10": 0.06, "rev-vdW-DF2": 0.05}], "agreement": {"margin": 0.1, "all methods": {"on_each_member's_sign": {"agree": 16, "disagree": 0, "too_close_to_tell": 3}, "on_each_pair's_order": {"agree": 158, "disagree": 0, "too_close_to_tell": 13}}, "r²SCAN+rVV10 against HSE06": {"on_each_member's_sign": {"agree": 16, "disagree": 0, "too_close_to_tell": 3}, "on_each_pair's_order": {"agree": 160, "disagree": 0, "too_close_to_tell": 11}, "mean_difference": -0.129, "mean_absolute_difference_as_percent_of_the_mean_size": 13.8, "mean_absolute_difference_in_changes_between_members_as_percent_of_their_mean_size": 12.6}, "rev-vdW-DF2 against HSE06": {"on_each_member's_sign": {"agree": 16, "disagree": 0, "too_close_to_tell": 3}, "on_each_pair's_order": {"agree": 160, "disagree": 0, "too_close_to_tell": 11}, "mean_difference": -0.204, "mean_absolute_difference_as_percent_of_the_mean_size": 20.1, "mean_absolute_difference_in_changes_between_members_as_percent_of_their_mean_size": 15.3}}}, {"quantity": "the (+1/0) level, in eV above the middle of each method's own gap", "methods_and_checks": ["Plane-wave DFT, of single defects or pairs in free-standing monolayers, in cells of 72 to 252 sites at Γ, with no spin–orbit coupling. Each charge's lowest shape and spin was searched for, and charged cells are corrected to a lone defect. HSE06, r²SCAN+rVV10 and rev-vdW-DF2 are relaxed on their own lattices. The screened hybrid, whose exact exchange follows the sheet's screening, is a single point on HSE06's structure. X_Y is X on a site of Y, v a vacancy, ad an adatom and i an interstitial. The levels missed their lab check, by about 15% of the gap against 12 that were measured on substrates, and ordered those no better than chance. HSE06's type of doping was right in 24 of 26 cases. No formation energy was checked against a measurement."], "members": [{"member": "v_Sb", "note": "HSE06's gap is 1.80 eV. The defect overlaps its images, so this value depends on the cell's size. In r²SCAN+rVV10 it moves by -0.23 eV from Γ to the zone's boundary.", "HSE06": -0.84, "screened hybrid": -0.9, "r²SCAN+rVV10": -0.78, "rev-vdW-DF2": -0.59}, {"member": "H_Sb", "note": "HSE06's gap is 1.80 eV. The defect overlaps its images, so this value depends on the cell's size. In r²SCAN+rVV10 it moves by -0.26 eV from Γ to the zone's boundary. At the charge +1 the carrier is lower when spread over the cell in r²SCAN+rVV10, where a higher state that holds it is counted.", "HSE06": -1.2, "screened hybrid": -1.22, "r²SCAN+rVV10": -1.13}, {"member": "B_Sb", "note": "No such level was found in or near the gap."}, {"member": "C_Sb", "note": "HSE06's gap is 1.80 eV.", "HSE06": -1.08, "screened hybrid": -1.13, "r²SCAN+rVV10": -1.09, "rev-vdW-DF2": -0.92}, {"member": "N_Sb", "note": "HSE06's gap is 1.80 eV.", "HSE06": -1.38, "screened hybrid": -1.38}, {"member": "O_Sb", "note": "HSE06's gap is 1.80 eV.", "HSE06": -0.89, "screened hybrid": -0.95, "r²SCAN+rVV10": -0.89, "rev-vdW-DF2": -0.71}, {"member": "F_Sb", "note": "HSE06's gap is 1.80 eV. At the charge +1 the carrier is lower when spread over the cell in HSE06 and r²SCAN+rVV10, where a higher state that holds it is counted. At the charge 0 the same atoms were 0.1 eV lower as another defect, in HSE06, which isn't counted.", "HSE06": -1.23, "screened hybrid": -1.27, "r²SCAN+rVV10": -1.25}, {"member": "Si_Sb", "note": "HSE06's gap is 1.80 eV.", "HSE06": -0.95, "screened hybrid": -1.01, "r²SCAN+rVV10": -1.01, "rev-vdW-DF2": -0.88}, {"member": "P_Sb", "note": "No such level was found in or near the gap."}, {"member": "S_Sb", "note": "HSE06's gap is 1.80 eV.", "HSE06": -0.33, "screened hybrid": -0.4, "r²SCAN+rVV10": -0.38, "rev-vdW-DF2": -0.29}, {"member": "Cl_Sb", "note": "HSE06's gap is 1.80 eV. At the charge +1 the carrier is lower when spread over the cell in r²SCAN+rVV10, where a higher state that holds it is counted. At the charge 0 the same atoms were 0.1 eV lower as another defect, in HSE06, which isn't counted.", "HSE06": -1.21, "screened hybrid": -1.21, "r²SCAN+rVV10": -1.26, "rev-vdW-DF2": -1.14}, {"member": "Ge_Sb", "note": "HSE06's gap is 1.80 eV.", "HSE06": -0.97, "screened hybrid": -1.04, "r²SCAN+rVV10": -1.03, "rev-vdW-DF2": -0.91}, {"member": "As_Sb", "note": "No such level was found in or near the gap."}, {"member": "Se_Sb", "note": "HSE06's gap is 1.80 eV.", "HSE06": -0.25, "screened hybrid": -0.32, "r²SCAN+rVV10": -0.31, "rev-vdW-DF2": -0.24}, {"member": "Br_Sb", "note": "HSE06's gap is 1.80 eV. At the charge +1 the carrier is lower when spread over the cell in r²SCAN+rVV10, where a higher state that holds it is counted.", "HSE06": -1.15, "screened hybrid": -1.15, "r²SCAN+rVV10": -1.2, "rev-vdW-DF2": -1.07}, {"member": "Te_Sb", "note": "HSE06's gap is 1.80 eV.", "HSE06": -0.14, "screened hybrid": -0.2, "r²SCAN+rVV10": -0.21, "rev-vdW-DF2": -0.15}, {"member": "I_Sb", "note": "HSE06's gap is 1.80 eV. At the charge +1 the carrier is lower when spread over the cell in r²SCAN+rVV10, where a higher state that holds it is counted.", "HSE06": -1.08, "screened hybrid": -1.08, "r²SCAN+rVV10": -1.14, "rev-vdW-DF2": -1.15}, {"member": "Au_Sb", "note": "HSE06's gap is 1.80 eV. The defect overlaps its images, so this value depends on the cell's size. In r²SCAN+rVV10 it moves by -0.17 eV from Γ to the zone's boundary.", "HSE06": -0.94, "screened hybrid": -0.94, "r²SCAN+rVV10": -0.84, "rev-vdW-DF2": -0.75}, {"member": "Bi_Sb", "note": "No such level was found in or near the gap."}], "agreement": {"margin": 0.1, "all methods": {"on_each_member's_sign": {"agree": 15, "disagree": 0}, "on_each_pair's_order": {"agree": 77, "disagree": 0, "too_close_to_tell": 28}}, "screened hybrid against HSE06": {"on_each_member's_sign": {"agree": 15, "disagree": 0}, "on_each_pair's_order": {"agree": 82, "disagree": 0, "too_close_to_tell": 23}, "mean_difference": -0.0373, "mean_absolute_difference_as_percent_of_the_mean_size": 4.1, "mean_absolute_difference_in_changes_between_members_as_percent_of_their_mean_size": 8.2}, "r²SCAN+rVV10 against HSE06": {"on_each_member's_sign": {"agree": 14, "disagree": 0}, "on_each_pair's_order": {"agree": 67, "disagree": 0, "too_close_to_tell": 24}, "mean_difference": -0.0186, "mean_absolute_difference_as_percent_of_the_mean_size": 5.9, "mean_absolute_difference_in_changes_between_members_as_percent_of_their_mean_size": 15.2}, "rev-vdW-DF2 against HSE06": {"on_each_member's_sign": {"agree": 12, "disagree": 0}, "on_each_pair's_order": {"agree": 49, "disagree": 0, "too_close_to_tell": 17}, "mean_difference": 0.0858, "mean_absolute_difference_as_percent_of_the_mean_size": 12.1, "mean_absolute_difference_in_changes_between_members_as_percent_of_their_mean_size": 27.0}}}, {"quantity": "the (0/-1) level, in eV above the middle of each method's own gap", "methods_and_checks": ["Plane-wave DFT, of single defects or pairs in free-standing monolayers, in cells of 72 to 252 sites at Γ, with no spin–orbit coupling. Each charge's lowest shape and spin was searched for, and charged cells are corrected to a lone defect. HSE06, r²SCAN+rVV10 and rev-vdW-DF2 are relaxed on their own lattices. The screened hybrid, whose exact exchange follows the sheet's screening, is a single point on HSE06's structure. X_Y is X on a site of Y, v a vacancy, ad an adatom and i an interstitial. The levels missed their lab check, by about 15% of the gap against 12 that were measured on substrates, and ordered those no better than chance. HSE06's type of doping was right in 24 of 26 cases. No formation energy was checked against a measurement."], "members": [{"member": "v_Sb", "note": "HSE06's gap is 1.80 eV. At the charge -1, r²SCAN+rVV10 has another shape or spin than HSE06, and rev-vdW-DF2 starts from that.", "HSE06": 0.57, "screened hybrid": 0.52, "r²SCAN+rVV10": 0.55, "rev-vdW-DF2": 0.51}, {"member": "H_Sb", "note": "HSE06's gap is 1.80 eV.", "HSE06": 0.65, "screened hybrid": 0.61, "r²SCAN+rVV10": 0.62, "rev-vdW-DF2": 0.65}, {"member": "B_Sb", "note": "HSE06's gap is 1.80 eV.", "HSE06": 0.84, "screened hybrid": 0.78, "r²SCAN+rVV10": 0.71, "rev-vdW-DF2": 0.69}, {"member": "C_Sb", "note": "HSE06's gap is 1.80 eV.", "HSE06": 0.62, "screened hybrid": 0.65, "r²SCAN+rVV10": 0.57, "rev-vdW-DF2": 0.42}, {"member": "N_Sb", "note": "HSE06's gap is 1.80 eV. The defect overlaps its images, so this value depends on the cell's size. In r²SCAN+rVV10 it moves by +0.17 eV from Γ to the zone's boundary.", "HSE06": 0.93, "screened hybrid": 0.93, "r²SCAN+rVV10": 0.81, "rev-vdW-DF2": 0.73}, {"member": "O_Sb", "note": "HSE06's gap is 1.80 eV.", "HSE06": 0.45, "screened hybrid": 0.46, "r²SCAN+rVV10": 0.38, "rev-vdW-DF2": 0.3}, {"member": "F_Sb", "note": "HSE06's gap is 1.80 eV. At the charge 0 the same atoms were 0.1 eV lower as another defect, in HSE06, which isn't counted.", "HSE06": 0.63, "screened hybrid": 0.58, "r²SCAN+rVV10": 0.58, "rev-vdW-DF2": 0.63}, {"member": "Si_Sb", "note": "HSE06's gap is 1.80 eV.", "HSE06": 0.35, "screened hybrid": 0.38, "r²SCAN+rVV10": 0.33, "rev-vdW-DF2": 0.22}, {"member": "P_Sb", "note": "No such level was found in or near the gap."}, {"member": "S_Sb", "note": "HSE06's gap is 1.80 eV.", "HSE06": 0.58, "screened hybrid": 0.62, "r²SCAN+rVV10": 0.56, "rev-vdW-DF2": 0.46}, {"member": "Cl_Sb", "note": "HSE06's gap is 1.80 eV. At the charge 0 the same atoms were 0.1 eV lower as another defect, in HSE06, which isn't counted.", "HSE06": 0.65, "screened hybrid": 0.61, "r²SCAN+rVV10": 0.6, "rev-vdW-DF2": 0.65}, {"member": "Ge_Sb", "note": "HSE06's gap is 1.80 eV.", "HSE06": 0.15, "screened hybrid": 0.16, "r²SCAN+rVV10": 0.11, "rev-vdW-DF2": 0.03}, {"member": "As_Sb", "note": "No such level was found in or near the gap."}, {"member": "Se_Sb", "note": "HSE06's gap is 1.80 eV.", "HSE06": 0.59, "screened hybrid": 0.64, "r²SCAN+rVV10": 0.58, "rev-vdW-DF2": 0.49}, {"member": "Br_Sb", "note": "HSE06's gap is 1.80 eV.", "HSE06": 0.65, "screened hybrid": 0.61, "r²SCAN+rVV10": 0.61, "rev-vdW-DF2": 0.65}, {"member": "Te_Sb", "note": "HSE06's gap is 1.80 eV.", "HSE06": 0.62, "screened hybrid": 0.66, "r²SCAN+rVV10": 0.6, "rev-vdW-DF2": 0.5}, {"member": "I_Sb", "note": "HSE06's gap is 1.80 eV.", "HSE06": 0.66, "screened hybrid": 0.61, "r²SCAN+rVV10": 0.61, "rev-vdW-DF2": 0.65}, {"member": "Au_Sb", "note": "HSE06's gap is 1.80 eV. The defect overlaps its images, so this value depends on the cell's size. In r²SCAN+rVV10 it moves by -0.14 eV from Γ to the zone's boundary.", "HSE06": 0.32, "screened hybrid": 0.31, "r²SCAN+rVV10": 0.36, "rev-vdW-DF2": 0.46}, {"member": "Bi_Sb", "note": "No such level was found in or near the gap."}], "agreement": {"margin": 0.1, "all methods": {"on_each_member's_sign": {"agree": 15, "disagree": 0, "too_close_to_tell": 1}, "on_each_pair's_order": {"agree": 55, "disagree": 1, "too_close_to_tell": 64}}, "screened hybrid against HSE06": {"on_each_member's_sign": {"agree": 16, "disagree": 0}, "on_each_pair's_order": {"agree": 71, "disagree": 0, "too_close_to_tell": 49}, "mean_difference": -0.00812, "mean_absolute_difference_as_percent_of_the_mean_size": 5.9, "mean_absolute_difference_in_changes_between_members_as_percent_of_their_mean_size": 22.0}, "r²SCAN+rVV10 against HSE06": {"on_each_member's_sign": {"agree": 16, "disagree": 0}, "on_each_pair's_order": {"agree": 68, "disagree": 0, "too_close_to_tell": 52}, "mean_difference": -0.0425, "mean_absolute_difference_as_percent_of_the_mean_size": 8.2, "mean_absolute_difference_in_changes_between_members_as_percent_of_their_mean_size": 21.1}, "rev-vdW-DF2 against HSE06": {"on_each_member's_sign": {"agree": 15, "disagree": 0, "too_close_to_tell": 1}, "on_each_pair's_order": {"agree": 56, "disagree": 1, "too_close_to_tell": 63}, "mean_difference": -0.0762, "mean_absolute_difference_as_percent_of_the_mean_size": 16.2, "mean_absolute_difference_in_changes_between_members_as_percent_of_their_mean_size": 50.0}}}]}